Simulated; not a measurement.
{"material": "amorphous Al₀.₈B₀.₂O₁.₅ on 4H-SiC", "family": "amorphous insulators on GaN and silicon carbide", "design": {"channel": "4H-SiC", "host": "Al", "guest": "B", "share": 0.2, "nitrogen": 0}, "what": "one cell of amorphous Al₀.₈B₀.₂O₁.₅", "formula": "Al40B10O75", "method": "Quenched from the melt with the learned potential PET-MAD, which also gave the vibrations, and relaxed with its cell in r²SCAN (our DFT code). The gap with vibrations is from one snapshot, so its difference from the gap at rest is noisy. A gap is at Γ. It passes over one filled level for every 20 anions, and up to as many empty ones that are spread over fewer than ten atoms. Our DFT code is version 0.2.0, and VASP is version 6.6.1, in our patched build r10. PET-MAD gives forces in two ways, as the gradient of its energy and by a quicker direct prediction, which needn't agree with it. This cell was quenched with the gradient, and the glasses in the method's own check against measurements with the direct forces. The optical permittivity is from r²SCAN in VASP.", "check_against_measurements": {"summary": "Barriers for holes were compared with 18 photoemission values from three groups, mostly of simple oxides on GaN. A change of insulator within one group's values was 0.63 eV off, against 1.03 eV for predicting no change, but among the metal oxides alone it was hardly better than predicting no change. Barriers for electrons failed the same check (1.6 eV off, no better than no change), and oxynitrides, the interface's own dipole and the other properties are unchecked.", "properties": {"barrier for holes": {"bar": "missed, with an error in a change of 0.63 eV, where 0.5 was allowed and predicting no change gives 1.03", "least_change_taken_as_resolved": "0.65 eV"}}, "failed": {"barrier for electrons": "an error in a change of 1.63 eV, against a bar of 0.50 and 1.60 for predicting no change"}}, "known_limit": "Against 12 measured cases on GaN and SiC, ten of this method's conduction edges were within about 0.8 eV, as often high as low. MgO's was about 3 eV too low, and that of an oxide of Al and Ti 1.5 eV too high. So a change in the barrier for electrons between insulators was no better than predicting none.", "caveats": ["By our own rule, a cell is partly crystallised if its cations' strongest Bragg peak is over half a perfect crystal's. Glassy ones have 0.15 to 0.4 of it, and some lie between.", "The hybrid's gaps of these glasses can miss those of real films by about 2 eV either way. Silica's is 9.9 eV against a measured 8.9 (Afanas'ev and Stesmans, 2000), and MgO's barriers on GaN are 2.3 eV for holes and 0.1 for electrons, against a measured 1.2 and 2.8 (Supardan and colleagues, 2019)."], "quench_ps": 13.8, "partly_crystallised": false, "density_g_cm3": 2.688, "optical_permittivity_zz": 2.526, "gap_ev": {"r2scan": 4.477, "hse06": 5.579, "dielectric_dependent_pbe0": 7.792, "dielectric_dependent_pbe0_with_vibrations": 7.41}, "cations": {"Al": {"anions_around": 4.4, "median_bond_angstrom": 1.796}, "B": {"anions_around": 3.1, "median_bond_angstrom": 1.398}}, "largest_force_left_ev_angstrom": 0.055, "structure_from_learned_potential": {"lattice_angstrom": [[11.414, 0.0, 0.0], [0.0, 11.414, 0.0], [0.0, 0.0, 11.414]], "sites_fractional": [["B", 0.2114, 0.8414, 0.1631], ["O", 0.9703, 0.2968, 0.3905], ["O", 0.3543, 0.1065, 0.1212], ["O", 0.5385, 0.1185, 0.4815], ["O", 0.242, 0.6136, 0.6642], ["O", 0.3446, 0.8569, 0.177], ["O", 0.5748, 0.3128, 0.5514], ["Al", 0.6084, 0.9898, 0.5114], ["O", 0.0823, 0.6534, 0.4382], ["O", 0.6439, 0.5034, 0.0442], ["O", 0.0205, 0.2533, 0.81], ["O", 0.9549, 0.9451, 0.3478], ["O", 0.257, 0.581, 0.2908], ["O", 0.2031, 0.2841, 0.4252], ["Al", 0.3528, 0.9337, 0.8065], ["O", 0.6795, 0.7562, 0.6347], ["Al", 0.1428, 0.628, 0.9727], ["Al", 0.5578, 0.2575, 0.2349], ["B", 0.7428, 0.5315, 0.1068], ["B", 0.5561, 0.7642, 0.6097], ["O", 0.8496, 0.8709, 0.7871], ["Al", 0.9842, 0.7062, 0.5309], ["Al", 0.1988, 0.4714, 0.1974], ["Al", 0.591, 0.928, 0.9236], ["Al", 0.1996, 0.7065, 0.3654], ["B", 0.3423, 0.4763, 0.0593], ["Al", 0.6369, 0.6788, 0.996], ["O", 0.1135, 0.3557, 0.2088], ["O", 0.1414, 0.7389, 0.8625], ["Al", 0.4705, 0.154, 0.026], ["Al", 0.6676, 0.9913, 0.2535], ["Al", 0.8348, 0.9409, 0.9347], ["O", 0.492, 0.8758, 0.826], ["O", 0.4396, 0.2097, 0.891], ["B", 0.4527, 0.1523, 0.7869], ["B", 0.8678, 0.2697, 0.435], ["Al", 0.4471, 0.9876, 0.175], ["O", 0.8622, 0.6093, 0.5498], ["O", 0.2849, 0.8552, 0.6878], ["O", 0.1531, 0.9575, 0.1249], ["Al", 0.876, 0.1217, 0.1166], ["O", 0.9926, 0.6136, 0.0249], ["Al", 0.9771, 0.9153, 0.7091], ["O", 0.3792, 0.0723, 0.7459], ["B", 0.592, 0.6289, 0.3735], ["O", 0.1664, 0.1006, 0.333], ["Al", 0.9143, 0.728, 0.0991], ["O", 0.513, 0.8714, 0.5623], ["O", 0.5441, 0.2782, 0.082], ["O", 0.9532, 0.0056, 0.5939], ["Al", 0.0845, 0.2414, 0.3044], ["Al", 0.0408, 0.1222, 0.8909], ["O", 0.7182, 0.0122, 0.6139], ["Al", 0.9425, 0.5441, 0.8929], ["Al", 0.4709, 0.7582, 0.2008], ["O", 0.3582, 0.4331, 0.1735], ["O", 0.0866, 0.5047, 0.8561], ["O", 0.7721, 0.0108, 0.1454], ["O", 0.1616, 0.8287, 0.2782], ["Al", 0.0764, 0.9985, 0.2622], ["O", 0.4137, 0.4649, 0.9707], ["O", 0.8013, 0.4622, 0.1811], ["Al", 0.8444, 0.0213, 0.4901], ["Al", 0.7201, 0.5096, 0.8156], ["O", 0.9989, 0.1257, 0.2068], ["O", 0.7689, 0.2325, 0.731], ["O", 0.218, 0.3633, 0.6687], ["O", 0.8208, 0.2645, 0.1184], ["Al", 0.6984, 0.0948, 0.7386], ["Al", 0.2656, 0.1395, 0.4452], ["O", 0.9568, 0.4073, 0.6736], ["O", 0.9491, 0.8492, 0.0072], ["O", 0.5226, 0.008, 0.0335], ["O", 0.6094, 0.3921, 0.8386], ["O", 0.0431, 0.7824, 0.6509], ["Al", 0.2795, 0.3608, 0.5342], ["O", 0.3144, 0.7443, 0.4675], ["O", 0.3786, 0.235, 0.5313], ["Al", 0.8472, 0.4619, 0.5829], ["O", 0.7963, 0.3692, 0.4717], ["Al", 0.3488, 0.8771, 0.5451], ["O", 0.8737, 0.7965, 0.4548], ["O", 0.8415, 0.4244, 0.8865], ["Al", 0.2355, 0.058, 0.0368], ["O", 0.7139, 0.967, 0.3993], ["O", 0.2302, 0.5269, 0.0516], ["O", 0.6406, 0.6392, 0.8468], ["B", 0.7795, 0.3419, 0.1922], ["O", 0.6985, 0.3104, 0.2798], ["Al", 0.1127, 0.8672, 0.9538], ["O", 0.5593, 0.1765, 0.7271], ["O", 0.7727, 0.6482, 0.0842], ["Al", 0.3994, 0.4913, 0.3211], ["O", 0.3578, 0.4877, 0.4787], ["O", 0.7057, 0.8215, 0.9469], ["Al", 0.0989, 0.3886, 0.7503], ["O", 0.4885, 0.6705, 0.6133], ["O", 0.8483, 0.6271, 0.8045], ["O", 0.512, 0.7112, 0.0674], ["O", 0.5, 0.3628, 0.334], ["O", 0.5493, 0.1034, 0.2425], ["O", 0.6358, 0.5335, 0.4279], ["O", 0.4912, 0.6268, 0.3018], ["O", 0.7211, 0.4543, 0.6704], ["Al", 0.6355, 0.3209, 0.7008], ["Al", 0.752, 0.7072, 0.5004], ["O", 0.7013, 0.027, 0.8741], ["Al", 0.1808, 0.7388, 0.7144], ["Al", 0.5476, 0.3956, 0.977], ["O", 0.2613, 0.9428, 0.9324], ["Al", 0.8846, 0.3156, 0.7829], ["O", 0.9084, 0.7634, 0.2474], ["O", 0.1541, 0.1636, 0.9774], ["O", 0.551, 0.8857, 0.2379], ["B", 0.9134, 0.8338, 0.3407], ["O", 0.3168, 0.0033, 0.4782], ["O", 0.0575, 0.9736, 0.8314], ["B", 0.4965, 0.2176, 0.525], ["Al", 0.75, 0.7486, 0.792], ["Al", 0.6431, 0.3806, 0.4203], ["O", 0.9081, 0.0831, 0.9665], ["O", 0.1721, 0.7611, 0.0722], ["Al", 0.3512, 0.6204, 0.5632], ["O", 0.6476, 0.7306, 0.3927], ["O", 0.8194, 0.1651, 0.4503]]}, "structure_after_r2scan": {"lattice_angstrom": [[11.369, -0.132, -0.05], [-0.132, 11.194, -0.206], [-0.05, -0.206, 11.595]], "sites_fractional": [["B", 0.2128, 0.842, 0.1609], ["O", 0.9568, 0.3137, 0.3567], ["O", 0.3589, 0.1102, 0.1201], ["O", 0.5279, 0.1042, 0.4799], ["O", 0.2272, 0.6072, 0.6552], ["O", 0.3458, 0.8582, 0.1765], ["O", 0.5782, 0.3077, 0.5412], ["Al", 0.6099, 0.9806, 0.5039], ["O", 0.0772, 0.6598, 0.4305], ["O", 0.6475, 0.4966, 0.0249], ["O", 0.0254, 0.2486, 0.8073], ["O", 0.9599, 0.9428, 0.3569], ["O", 0.2596, 0.5891, 0.2874], ["O", 0.1711, 0.272, 0.4524], ["Al", 0.3501, 0.9319, 0.8153], ["O", 0.6741, 0.7519, 0.6379], ["Al", 0.1436, 0.6239, 0.9732], ["Al", 0.5614, 0.266, 0.234], ["B", 0.7388, 0.5311, 0.0975], ["B", 0.5505, 0.7627, 0.613], ["O", 0.8481, 0.8698, 0.7881], ["Al", 0.982, 0.7107, 0.5269], ["Al", 0.2044, 0.4739, 0.1932], ["Al", 0.5921, 0.9291, 0.9214], ["Al", 0.1979, 0.7129, 0.3645], ["B", 0.3462, 0.4752, 0.056], ["Al", 0.6327, 0.6755, 0.9903], ["O", 0.1408, 0.3452, 0.2188], ["O", 0.1391, 0.7344, 0.8645], ["Al", 0.4755, 0.1545, 0.0286], ["Al", 0.6717, 0.9974, 0.2516], ["Al", 0.8352, 0.9397, 0.935], ["O", 0.4889, 0.8732, 0.8274], ["O", 0.4613, 0.2197, 0.8966], ["B", 0.4586, 0.1556, 0.7914], ["B", 0.8736, 0.2808, 0.4281], ["Al", 0.4504, 0.9903, 0.1729], ["O", 0.8636, 0.6135, 0.5616], ["O", 0.2823, 0.8492, 0.6976], ["O", 0.152, 0.9565, 0.1234], ["Al", 0.8802, 0.1234, 0.1186], ["O", 0.992, 0.6093, 0.0257], ["Al", 0.9767, 0.914, 0.7129], ["O", 0.3746, 0.0758, 0.7649], ["B", 0.5894, 0.6463, 0.3786], ["O", 0.1793, 0.0993, 0.3231], ["Al", 0.9124, 0.7276, 0.0962], ["O", 0.5082, 0.8731, 0.5709], ["O", 0.5497, 0.2829, 0.0852], ["O", 0.9535, 0.9995, 0.5989], ["Al", 0.0838, 0.239, 0.3073], ["Al", 0.0432, 0.1238, 0.8946], ["O", 0.7193, 0.0083, 0.6072], ["Al", 0.9431, 0.54, 0.8922], ["Al", 0.4704, 0.7574, 0.1978], ["O", 0.3653, 0.44, 0.1697], ["O", 0.0886, 0.5012, 0.858], ["O", 0.7729, 0.0117, 0.1429], ["O", 0.1627, 0.8329, 0.2753], ["Al", 0.0788, 0.9919, 0.2638], ["O", 0.4127, 0.4574, 0.9664], ["O", 0.7916, 0.47, 0.1798], ["Al", 0.8492, 0.0242, 0.4941], ["Al", 0.7187, 0.5045, 0.818], ["O", 0.0001, 0.1195, 0.2123], ["O", 0.7699, 0.2271, 0.7226], ["O", 0.2314, 0.3594, 0.6764], ["O", 0.8278, 0.2683, 0.1231], ["Al", 0.6964, 0.0884, 0.7341], ["Al", 0.2516, 0.1351, 0.453], ["O", 0.9638, 0.4028, 0.6733], ["O", 0.9489, 0.848, 0.0059], ["O", 0.5251, 0.0077, 0.0332], ["O", 0.6067, 0.3868, 0.827], ["O", 0.0407, 0.7803, 0.6533], ["Al", 0.272, 0.3594, 0.5356], ["O", 0.3097, 0.7475, 0.4718], ["O", 0.3764, 0.2386, 0.5076], ["Al", 0.8534, 0.4641, 0.5912], ["O", 0.8004, 0.3781, 0.4722], ["Al", 0.343, 0.8798, 0.5592], ["O", 0.8666, 0.7866, 0.4472], ["O", 0.8426, 0.4165, 0.8807], ["Al", 0.2334, 0.0625, 0.0431], ["O", 0.7196, 0.9797, 0.3942], ["O", 0.232, 0.5233, 0.0497], ["O", 0.636, 0.6362, 0.8418], ["B", 0.783, 0.3469, 0.1956], ["O", 0.7044, 0.3136, 0.284], ["Al", 0.1112, 0.8659, 0.9565], ["O", 0.5574, 0.1712, 0.7208], ["O", 0.7687, 0.6509, 0.0784], ["Al", 0.3988, 0.4956, 0.3195], ["O", 0.347, 0.4863, 0.4716], ["O", 0.7039, 0.8231, 0.9463], ["Al", 0.1067, 0.3844, 0.7504], ["O", 0.4795, 0.667, 0.6131], ["O", 0.8465, 0.6245, 0.812], ["O", 0.5105, 0.7004, 0.0688], ["O", 0.507, 0.3765, 0.3329], ["O", 0.553, 0.1092, 0.2421], ["O", 0.6499, 0.5544, 0.4302], ["O", 0.4933, 0.6322, 0.3038], ["O", 0.7246, 0.4526, 0.6704], ["Al", 0.6383, 0.3158, 0.691], ["Al", 0.7446, 0.6949, 0.5028], ["O", 0.7005, 0.0291, 0.8696], ["Al", 0.1739, 0.7332, 0.718], ["Al", 0.5423, 0.3792, 0.9619], ["O", 0.2607, 0.9435, 0.939], ["Al", 0.8894, 0.3085, 0.7768], ["O", 0.9074, 0.7655, 0.2423], ["O", 0.1546, 0.1686, 0.9844], ["O", 0.5539, 0.8881, 0.234], ["B", 0.9111, 0.8309, 0.3411], ["O", 0.2871, 0.0035, 0.5079], ["O", 0.0589, 0.9723, 0.8356], ["B", 0.4939, 0.2128, 0.5114], ["Al", 0.7468, 0.7443, 0.7899], ["Al", 0.6488, 0.392, 0.4203], ["O", 0.9101, 0.0848, 0.969], ["O", 0.1736, 0.7576, 0.0715], ["Al", 0.3401, 0.6204, 0.5609], ["O", 0.6349, 0.7532, 0.4102], ["O", 0.848, 0.1735, 0.4666]]}, "run_times": ["r²SCAN and HSE06 on the channel's crystal in our DFT code (8 atoms): 8 s on 16 vCPUs (Intel Xeon).", "melt and quench of the insulator on the channel with PET-MAD, 10 runs (295 atoms): 812 to 2,198 s each on 16 vCPUs (AMD EPYC, Intel Xeon).", "r²SCAN relaxation of the stack in our DFT code, 10 runs (391 atoms): 185 to 352 s each on 16 vCPUs (AMD EPYC, Intel Xeon).", "melt, quench and vibrations of the glass with PET-MAD, on its energy's gradient, 6 runs (125 atoms): 3,114 to 3,451 s each on 4 vCPUs (Intel Xeon).", "r²SCAN relaxation of the glass in our DFT code, 6 runs (125 atoms): 137 to 640 s each on 16 vCPUs (AMD EPYC, Intel Xeon).", "levels of the glass in our DFT code, once with HSE06 and twice with dielectric-dependent PBE0, 6 runs (125 atoms): 153 to 411 s each on 16 vCPUs (AMD EPYC, Intel Xeon)."]}